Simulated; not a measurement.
{"series": "ZrO2 with 4 X on cation sites, 2 Si on cation sites and 2 anion vacancies, in a cell of 32 formula units, stress-free", "what_changes": "the element X", "about": "These values are gathered from the members' own records, and the series may have further members that aren't given here. A pair of members is compared in the methods that have both. The methods disagree on it if two put it in opposite orders, each by more than any stated margin, and it's otherwise too close to tell if one is within that margin. Signs are counted likewise. A percentage is null where the mean size is within the margin. Agreement between methods doesn't show that they're right.", "quantities": [{"quantity": "the monoclinic (P2₁/c) phase's energy over the polar phase's, in meV per formula unit", "methods_and_checks": ["DFT, from structures that the learned potential PET-MAD proposed. Each semilocal functional has its own relaxations, and any other method is a single point on those of r²SCAN+rVV10. The nearest checks against measurements follow, for r²SCAN+rVV10. The tetragonal phase's energy over the monoclinic's at 0 K, against the heats of that change in hot HfO2 and ZrO2: 28% too high on 2 values (mark 30%); the change is 98% off. This missed our marks. Whether the dopants with which one lab found a high remanent polarisation (Y, La, Sr, Ba, Nd, Sm and Er) favour polar over monoclinic HfO2, at 6.25%, more than those with a low one (Al, Ga, In, Mg, Co and Ni): 42 of 42 pairs go the right way. This met our marks. The order within either group wasn't tested. Which way HfO2's phases move with more Y, Sr, Ba, Mg or Ce, against experiment: 5 of 6 go the right way. This met our marks. The wrong one is Mg's."], "members": [{"member": "Al", "note": "The polar phase isn't kept in LDA. Its own record lists a doubt. The cell that is listed as the polar phase is strongly distorted, and lies 33% of the way to the tetragonal phase.", "r²SCAN": -102.3, "PBEsol": -96.4, "HSE06": -108.9}, {"member": "Y", "note": "Its own record lists a doubt. The cell that is listed as the monoclinic phase is strongly distorted, and lies 32% of the way to the tetragonal phase.", "r²SCAN": -19.9, "PBEsol": -15.3, "LDA": 4.1, "HSE06": -32.5}, {"member": "La", "note": "The polar phase isn't kept in r²SCAN. Its own record lists a doubt. The cell that is listed as the polar phase is strongly distorted, and lies 26% of the way to the tetragonal phase.", "PBEsol": 1.3, "LDA": 11.4, "HSE06": -3.4}, {"member": "Gd", "note": "Its own record lists a doubt. The cell that is listed as the polar phase is strongly distorted, and lies 25% of the way to the tetragonal phase.", "r²SCAN": -6.8, "PBEsol": -6.2, "LDA": 10.5, "HSE06": -20.4}]}, {"quantity": "the tetragonal (P4₂/nmc) phase's energy over the polar phase's, in meV per formula unit", "methods_and_checks": ["DFT, from structures that the learned potential PET-MAD proposed. Each semilocal functional has its own relaxations, and any other method is a single point on those of r²SCAN+rVV10. The nearest checks against measurements follow, for r²SCAN+rVV10. The tetragonal phase's energy over the monoclinic's at 0 K, against the heats of that change in hot HfO2 and ZrO2: 28% too high on 2 values (mark 30%); the change is 98% off. This missed our marks. Whether the dopants with which one lab found a high remanent polarisation (Y, La, Sr, Ba, Nd, Sm and Er) favour polar over monoclinic HfO2, at 6.25%, more than those with a low one (Al, Ga, In, Mg, Co and Ni): 42 of 42 pairs go the right way. This met our marks. The order within either group wasn't tested. Which way HfO2's phases move with more Y, Sr, Ba, Mg or Ce, against experiment: 5 of 6 go the right way. This met our marks. The wrong one is Mg's."], "members": [{"member": "Al", "note": "The polar phase isn't kept in LDA. Its own record lists a doubt. The cell that is listed as the polar phase is strongly distorted, and lies 33% of the way to the tetragonal phase.", "r²SCAN": -121.3, "PBEsol": -118.3, "HSE06": -120.6}, {"member": "Y", "note": "Its own record lists a doubt. Of the Hf and Zr that could have eight bonds in the tetragonal cell, fewer keep them in r²SCAN (46%) than in r²SCAN+rVV10 (72%). So that cell has distorted there, and part of the difference between the functionals is one of structure.", "PBEsol": -70.2, "LDA": -84.8, "HSE06": -72.0}, {"member": "La", "note": "The polar phase isn't kept in r²SCAN. Its own record lists a doubt. The cell that is listed as the polar phase is strongly distorted, and lies 26% of the way to the tetragonal phase. The cell that is listed as tetragonal is so only on average. It has distorted with the cell's own period, and only 46% of the Hf and Zr that could have eight bonds keep them. An undistorted tetragonal phase would lie higher.", "PBEsol": -69.7, "LDA": -85.6, "HSE06": -61.4}, {"member": "Gd", "note": "Its own record lists a doubt. The cell that is listed as the polar phase is strongly distorted, and lies 25% of the way to the tetragonal phase. The cell that is listed as tetragonal is so only on average. It has distorted with the cell's own period, and only 62% of the Hf and Zr that could have eight bonds keep them. An undistorted tetragonal phase would lie higher.", "r²SCAN": -61.4, "PBEsol": -60.9, "LDA": -75.3, "HSE06": -58.4}]}, {"quantity": "the polar phase's gap, in eV", "methods_and_checks": ["DFT, from structures that the learned potential PET-MAD proposed. Each semilocal functional has its own relaxations, and any other method is a single point on those of r²SCAN+rVV10. The gap counts a defect's level. The nearest checks against measurements follow. The HSE06 gap, against a film of Hf0.5Zr0.5O2: 6% too high on 1 value (mark 10%). This met our marks."], "members": [{"member": "Al", "note": "The polar phase isn't kept in LDA. Its own record lists a doubt. The cell that is listed as the polar phase is strongly distorted, and lies 33% of the way to the tetragonal phase.", "r²SCAN+rVV10": 3.87, "r²SCAN": 3.88, "PBEsol": 3.4, "HSE06": 4.97}, {"member": "Y", "r²SCAN+rVV10": 4.24, "r²SCAN": 4.24, "PBEsol": 3.74, "LDA": 3.77, "HSE06": 5.34}, {"member": "La", "note": "The polar phase isn't kept in r²SCAN. Its own record lists a doubt. The cell that is listed as the polar phase is strongly distorted, and lies 26% of the way to the tetragonal phase.", "r²SCAN+rVV10": 4.13, "PBEsol": 3.67, "LDA": 3.62, "HSE06": 5.24}, {"member": "Gd", "note": "Its own record lists a doubt. The cell that is listed as the polar phase is strongly distorted, and lies 25% of the way to the tetragonal phase.", "r²SCAN+rVV10": 4.26, "r²SCAN": 4.26, "PBEsol": 3.78, "LDA": 3.8, "HSE06": 5.37}], "agreement": {"margin": 0.03, "all methods": {"on_each_member's_sign": {"agree": 4, "disagree": 0}, "on_each_pair's_order": {"agree": 5, "disagree": 0, "too_close_to_tell": 1}}, "PBEsol against r²SCAN+rVV10": {"on_each_member's_sign": {"agree": 4, "disagree": 0}, "on_each_pair's_order": {"agree": 5, "disagree": 0, "too_close_to_tell": 1}, "mean_difference": -0.478, "mean_absolute_difference_as_percent_of_the_mean_size": 11.6, "mean_absolute_difference_in_changes_between_members_as_percent_of_their_mean_size": 10.2}, "HSE06 against r²SCAN+rVV10": {"on_each_member's_sign": {"agree": 4, "disagree": 0}, "on_each_pair's_order": {"agree": 5, "disagree": 0, "too_close_to_tell": 1}, "mean_difference": 1.1, "mean_absolute_difference_as_percent_of_the_mean_size": 26.8, "mean_absolute_difference_in_changes_between_members_as_percent_of_their_mean_size": 3.1}, "r²SCAN against r²SCAN+rVV10": {"on_each_member's_sign": {"agree": 3, "disagree": 0}, "on_each_pair's_order": {"agree": 2, "disagree": 0, "too_close_to_tell": 1}, "mean_difference": 0.00333, "mean_absolute_difference_as_percent_of_the_mean_size": 0.1, "mean_absolute_difference_in_changes_between_members_as_percent_of_their_mean_size": 2.6}, "LDA against r²SCAN+rVV10": {"on_each_member's_sign": {"agree": 3, "disagree": 0}, "on_each_pair's_order": {"agree": 2, "disagree": 0, "too_close_to_tell": 1}, "mean_difference": -0.48, "mean_absolute_difference_as_percent_of_the_mean_size": 11.4, "mean_absolute_difference_in_changes_between_members_as_percent_of_their_mean_size": 38.5}}}, {"quantity": "the barrier to uniform reversal across the cation planes, in meV per formula unit", "methods_and_checks": ["DFT, from structures that the learned potential PET-MAD proposed. Each semilocal functional has its own relaxations, and any other method is a single point on those of r²SCAN+rVV10. A barrier is its top over the starting state, so it leaves out the larger climb from any lower structure on the way. Barriers have no measured values. The nearest checks against measurements follow, for r²SCAN+rVV10. The steepest slope of a uniform reversal's energy against its polarisation, on the route where it's least, against the coercive fields along c of (111) HfO2 films with Ce, Y or Zr: 7.7 times as large on 5 values (mark 50%). This missed our marks. Films switch by nuclei and moving walls."], "members": [{"member": "Al", "note": "No value, as the reversed state relaxed to a structure nearer to the tetragonal phase."}, {"member": "Y", "note": "Its own record lists a doubt. In r²SCAN, the reversed state of the route across the cation planes distorted past our own limits for counting it as that phase, or changed its variant.", "r²SCAN+rVV10": 171.6, "PBEsol": 160.6, "LDA": 168.1, "HSE06": 195.0}, {"member": "La", "note": "No value, as the reversed state relaxed to a structure nearer to the tetragonal phase."}, {"member": "Gd", "note": "Its own record lists a doubt. The cell that is listed as the polar phase is strongly distorted, and lies 25% of the way to the tetragonal phase. In r²SCAN, the reversed state of the route across the cation planes distorted past our own limits for counting it as that phase, or changed its variant. In PBEsol, the reversed state of the route across the cation planes relaxed to a structure nearer to the tetragonal phase.", "r²SCAN+rVV10": 171.8, "LDA": 169.9, "HSE06": 195.1}], "agreement": {"margin": 2.0, "all methods": {"on_each_member's_sign": {"agree": 2, "disagree": 0}, "on_each_pair's_order": {"agree": 0, "disagree": 0, "too_close_to_tell": 1}}, "LDA against r²SCAN+rVV10": {"on_each_member's_sign": {"agree": 2, "disagree": 0}, "on_each_pair's_order": {"agree": 0, "disagree": 0, "too_close_to_tell": 1}, "mean_difference": -2.7, "mean_absolute_difference_as_percent_of_the_mean_size": 1.6, "mean_absolute_difference_in_changes_between_members_as_percent_of_their_mean_size": null}, "HSE06 against r²SCAN+rVV10": {"on_each_member's_sign": {"agree": 2, "disagree": 0}, "on_each_pair's_order": {"agree": 0, "disagree": 0, "too_close_to_tell": 1}, "mean_difference": 23.3, "mean_absolute_difference_as_percent_of_the_mean_size": 13.6, "mean_absolute_difference_in_changes_between_members_as_percent_of_their_mean_size": null}}}, {"quantity": "the barrier on the lowest free path found, in meV per formula unit", "methods_and_checks": ["DFT, from structures that the learned potential PET-MAD proposed. Each semilocal functional has its own relaxations, and any other method is a single point on those of r²SCAN+rVV10. A barrier is its top over the starting state, so it leaves out the larger climb from any lower structure on the way. On a free path the rows of atoms needn't reverse in step, so its barrier depends on the cell's size. The main method is r²SCAN+rVV10. The other methods have only the saddle that is highest in the main one. Barriers have no measured values. The nearest checks against measurements follow, for r²SCAN+rVV10. The steepest slope of a uniform reversal's energy against its polarisation, on the route where it's least, against the coercive fields along c of (111) HfO2 films with Ce, Y or Zr: 7.7 times as large on 5 values (mark 50%). This missed our marks. Films switch by nuclei and moving walls."], "members": [{"member": "Al", "note": "No value, for a reason that its own record gives."}, {"member": "Y", "note": "Not every route had a reversed state to search towards.", "r²SCAN+rVV10": 73.7, "r²SCAN": 77.7, "PBEsol": 68.5, "LDA": 69.5, "HSE06": 84.2}, {"member": "La", "note": "No value, for a reason that its own record gives."}, {"member": "Gd", "note": "Not every route had a reversed state to search towards. Its own record lists a doubt. The cell that is listed as the polar phase is strongly distorted, and lies 25% of the way to the tetragonal phase. ", "r²SCAN+rVV10": 71.7, "r²SCAN": 73.0, "PBEsol": 68.3, "LDA": 73.2, "HSE06": 79.1}], "agreement": {"margin": 2.0, "all methods": {"on_each_member's_sign": {"agree": 2, "disagree": 0}, "on_each_pair's_order": {"agree": 0, "disagree": 1}}, "r²SCAN against r²SCAN+rVV10": {"on_each_member's_sign": {"agree": 2, "disagree": 0}, "on_each_pair's_order": {"agree": 0, "disagree": 0, "too_close_to_tell": 1}, "mean_difference": 2.65, "mean_absolute_difference_as_percent_of_the_mean_size": 3.6, "mean_absolute_difference_in_changes_between_members_as_percent_of_their_mean_size": null}, "PBEsol against r²SCAN+rVV10": {"on_each_member's_sign": {"agree": 2, "disagree": 0}, "on_each_pair's_order": {"agree": 0, "disagree": 0, "too_close_to_tell": 1}, "mean_difference": -4.3, "mean_absolute_difference_as_percent_of_the_mean_size": 5.9, "mean_absolute_difference_in_changes_between_members_as_percent_of_their_mean_size": null}, "LDA against r²SCAN+rVV10": {"on_each_member's_sign": {"agree": 2, "disagree": 0}, "on_each_pair's_order": {"agree": 0, "disagree": 0, "too_close_to_tell": 1}, "mean_difference": -1.35, "mean_absolute_difference_as_percent_of_the_mean_size": 3.9, "mean_absolute_difference_in_changes_between_members_as_percent_of_their_mean_size": null}, "HSE06 against r²SCAN+rVV10": {"on_each_member's_sign": {"agree": 2, "disagree": 0}, "on_each_pair's_order": {"agree": 0, "disagree": 0, "too_close_to_tell": 1}, "mean_difference": 8.95, "mean_absolute_difference_as_percent_of_the_mean_size": 12.3, "mean_absolute_difference_in_changes_between_members_as_percent_of_their_mean_size": null}}}, {"quantity": "the polarisation that reverses across the cation planes, in μC/cm²", "methods_and_checks": ["DFT, from structures that the learned potential PET-MAD proposed. Each semilocal functional has its own relaxations, and any other method is a single point on those of r²SCAN+rVV10. The nearest checks against measurements follow, for r²SCAN+rVV10. The polarisation by the tetragonal route, against spontaneous ones inferred from Y-doped HfO2 films: 12% off on 3 values (mark 20%). This met our marks. That polarisation, against √3 times the remanent one of (111) HfO2 films with Ce, Y or Zr: 2.1 times as large on 5 values (mark 20%); the changes are 46% off; 2 of 2 go the right way. This missed our marks. A remanent value counts only the part of a film that is polar and switches."], "members": [{"member": "Al", "note": "No value, as the reversed state relaxed to a structure nearer to the tetragonal phase."}, {"member": "Y", "note": "Its own record lists a doubt. In r²SCAN, the reversed state of the route across the cation planes distorted past our own limits for counting it as that phase, or changed its variant.", "r²SCAN+rVV10": 76.5, "PBEsol": 76.7, "LDA": 77.9}, {"member": "La", "note": "No value, as the reversed state relaxed to a structure nearer to the tetragonal phase."}, {"member": "Gd", "note": "Its own record lists a doubt. The cell that is listed as the polar phase is strongly distorted, and lies 25% of the way to the tetragonal phase. In r²SCAN, the reversed state of the route across the cation planes distorted past our own limits for counting it as that phase, or changed its variant. In PBEsol, the reversed state of the route across the cation planes relaxed to a structure nearer to the tetragonal phase.", "r²SCAN+rVV10": 76.7, "LDA": 77.6}], "agreement": {"all methods": {"on_each_member's_sign": {"agree": 2, "disagree": 0}, "on_each_pair's_order": {"agree": 0, "disagree": 0, "too_close_to_tell": 1}}, "LDA against r²SCAN+rVV10": {"on_each_member's_sign": {"agree": 2, "disagree": 0}, "on_each_pair's_order": {"agree": 0, "disagree": 0, "too_close_to_tell": 1}, "mean_difference": 1.15, "mean_absolute_difference_as_percent_of_the_mean_size": 1.5, "mean_absolute_difference_in_changes_between_members_as_percent_of_their_mean_size": null}}}]}